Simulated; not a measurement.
{"title": "HBr splitting its H–Br bond, from starts over Ga and NH, on GaN(10-10), with one F on each top Ga and one H on each top N", "sort": "an etchant's dissociation", "process": "chemical etching, by neutral molecules or atoms in a vacuum, with no ions, light or solvent", "equation": "*NH + HBr(g) → Br (on 1 Ga) + *NH–H", "notation": "A star marks an atom that is bound to the rest of the solid, a dot a dangling bond, and (g) one molecule or atom in the gas.", "surface": "GaN(10-10), with one F on each top Ga and one H on each top N.", "molecules": ["HBr, hydrogen bromide"], "series": [{"series": "A molecule parts over two of the surface's atoms (the proton's relay: none; the surface: GaN(10-10), with one F on each top Ga and one H on each top N; the atoms to which its halves are drawn: Ga and NH)", "what_changes": "the etchant", "here": "HBr"}, {"series": "A molecule parts over two of the surface's atoms (the etchant: HBr; the proton's relay: none; the atoms to which its halves are drawn: a cation and NH)", "what_changes": "the surface and its site", "here": "GaN(10-10), with one F on each top Ga and one H on each top N; Ga and NH"}], "method": {"slab": "The slab was cut from the bulk crystal, with 4 bilayers and the same ending on its back. That and the lowest 2 bilayers are held. The best arrangements from annealing with the learned potential PET-MAD-S were at most 0.01 eV lower in DFT. For this record DFT relaxed all but the 60 held atoms of the slab's 120 (Ga₄₈N₄₈H₁₂F₁₂), in a periodic cell of 10.85 by 10.35 Å at 118° (0.99 nm²) that is 27.5 Å high. The cell's sides and the held atoms' places were set beforehand, with our DFT code, another plane-wave PAW code.", "dft": "Plane-wave PAW DFT in VASP 6.6.1, with a cutoff of 500 eV, the Γ point alone, Gaussian smearing of 0.01 eV and a dipole correction. Each gas is one molecule in a box, at the same cutoff. The PAW datasets are VASP's Br_GW, F_GW_new, Ga_d, H_GW and N_GW_new, whose projectors are applied in real space on slabs. Structures were converged on r²SCAN+rVV10's own forces, to 0.03 eV/Å unless a doubt says otherwise, by our optimiser, in which a learned potential only chooses the next point. A few later relaxations took BFGS steps instead. Each energy is then a single point from a fresh start, with its total moment held at a whole number. Where a closed shell on a slab had orbitals that polarise easily, or a narrow gap, a start with opposed moments was tried too, and a triplet if that won, if the gap was narrow or, in r²SCAN+rVV10, if one atom had filled and empty levels close together. A molecule with a small gap was tried at other total moments. Other methods began from r²SCAN+rVV10's moments, and on a slab kept an open shell's total. The lowest state is given, and that search can miss a lower one. The values in HSE06-D3(BJ), rev-vdW-DF2 and RPBE are such single points on r²SCAN+rVV10's structures, and not those methods' own minima or saddles. RPBE has no dispersion term, so can put a state that dispersion binds, as it does a large adsorbed molecule, far too high. The values on a finer k-mesh are single points on the same structures. Short launches in RPBE start each run, seed its spins, and print the charges of r²SCAN+rVV10's orbitals, which they then hold still. Their energies and forces, of which VASP can warn, aren't used. HSE06's exact exchange is on VASP's coarser grid (PRECFOCK = Fast), which by an estimate puts about 1% of such cases off by 0.02 to 0.05 eV, or over 10% of a small value.", "search": "Paths were searched with the potential PET-MAD (PET-MAD-S 1.6, learned from r²SCAN without spin), with D3(BJ) added. From 6 choices of reacting atoms it relaxed 101 poses with the bonds half made, tried to climb from 7 of them to saddles, and drove the bonds from 10 other starts, and found 17 paths, repeats included. The choices were of these sorts: over two bonded atoms; over two atoms that aren't bonded. 8 of the lowest paths were then tried in DFT. The record gives one that runs downhill from the gas if there is one, and otherwise the lowest, preferring those without side reactions. Each saddle has a negative curvature in DFT, and was followed down on both sides. A lower path, or another reaction altogether, may exist. Any barrier between the gas and the path's start wasn't searched for in DFT. Beside those counts, a second search from 28 new starts, with another learned potential, offered DFT two further paths.", "zero_point_terms": "They are harmonic, from the vibrations of 13 atoms at and around the reacting bonds, with all the others held. DFT's are from central differences of 0.03 Å, which soften the turning of an X–H, so that a free H₂'s or HF's reads up to about 200i cm⁻¹. "}, "known_errors": ["This sort of step hasn't been checked against measurements. Where 17 saddles from the same search were set against experiments, mostly for small molecules on silicon and metals, r²SCAN+rVV10's energy from the gas was off by 0.38 eV on average (70% of their mean size), and too low in 16. These checks, and any counts of repeated searches, are from calculations in our DFT code, another code. The quickest 26 of 28 steps that were searched afresh in both codes had the same sort of outcome, though in one a search found only a part of the path. Their r²SCAN+rVV10 barriers and other energies differed by a mean 0.018 eV (under 2%), and by at most 0.05 eV but for two reaction energies (0.13 and 0.28 eV), whose searches probably found different products. The other 2 weren't compared.", "In a random 44 steps with a whole barrier, a harder search from another seed moved that by a mean 0.04 eV (3%), and lowered no highest saddle by over 0.05 eV, but in two it found only a barrier 0.3 or 0.5 eV (5 or 48%) higher. Of eight with a partial or stray path, it lowered one by 1.05 eV (75% of those barriers' mean). Of 11 with no barrier, it gave a saddle in one. ", "Energies are electronic ones, extrapolated to no smearing, with no zero-point, thermal or entropy terms and no spin–orbit coupling. They hold for this slab and coverage, and the slab's size wasn't varied for this case."], "reacting_bonds": {"mechanism_searched": "The molecule's Br is drawn towards Ga, but may end elsewhere. Its H goes to NH.", "site_and_mechanism": "over two atoms that aren't bonded", "bonds_to_form": ["N93–H122"], "bonds_to_break": ["Br121–H122"], "pairs_that_the_search_drew_together": ["Ga85–Br121"]}, "outcome": "One saddle was found on the path. The lowest product found is another form of Br (on 1 Ga) + *NH–H.", "values": [{"quantity": "barrier", "definition": "The energy of the saddle less that of the path's start.", "eV": {"r²SCAN+rVV10": 1.87, "HSE06-D3(BJ)": 2.0, "rev-vdW-DF2": 1.87, "RPBE": 2.14, "r²SCAN+rVV10 on a finer k-mesh": 1.86}, "agreement": "The slab's 3 methods with dispersion span 0.13 eV, or 7% of r²SCAN+rVV10's value.", "zero_point_term_to_add_eV": {"r²SCAN+rVV10": -0.05}}, {"quantity": "saddle's energy from the gas", "definition": "The energy of the saddle less that of the reactants apart. It's negative where the saddle lies below the gas's level.", "eV": {"r²SCAN+rVV10": 1.37, "HSE06-D3(BJ)": 1.48, "rev-vdW-DF2": 1.45, "RPBE": 2.14, "r²SCAN+rVV10 on a finer k-mesh": 1.37}, "agreement": "The slab's 3 methods with dispersion agree on the sign, and span 0.11 eV, or 8% of r²SCAN+rVV10's value. RPBE, without dispersion, has the same sign as r²SCAN+rVV10.", "zero_point_term_to_add_eV": {"r²SCAN+rVV10": -0.02}}, {"quantity": "reverse barrier", "definition": "The energy of the saddle less that of the path's end.", "eV": {"r²SCAN+rVV10": 0.56, "HSE06-D3(BJ)": 0.65, "rev-vdW-DF2": 0.51, "RPBE": 0.51, "r²SCAN+rVV10 on a finer k-mesh": 0.57}, "agreement": "The slab's 3 methods with dispersion span 0.14 eV, or 25% of r²SCAN+rVV10's value.", "zero_point_term_to_add_eV": {"r²SCAN+rVV10": -0.18}}, {"quantity": "adsorption energy", "definition": "The energy of the path's start less that of the reactants apart. It's negative where the gas binds, before it reacts. Only places near the reacting sites were searched.", "eV": {"r²SCAN+rVV10": -0.5, "HSE06-D3(BJ)": -0.51, "rev-vdW-DF2": -0.42, "RPBE": 0.0, "r²SCAN+rVV10 on a finer k-mesh": -0.49}, "agreement": "The slab's 3 methods with dispersion agree on the sign, and span 0.09 eV, or 18% of r²SCAN+rVV10's value.", "zero_point_term_to_add_eV": {"r²SCAN+rVV10": 0.03}}, {"quantity": "reaction energy", "definition": "The energy of the path's end less that of the reactants apart. It's negative where the step releases energy. The product is the minimum in which this path ends, and may not be the lowest.", "eV": {"r²SCAN+rVV10": 0.81, "HSE06-D3(BJ)": 0.83, "rev-vdW-DF2": 0.93, "RPBE": 1.63, "r²SCAN+rVV10 on a finer k-mesh": 0.8}, "agreement": "The slab's 3 methods with dispersion agree on the sign, and span 0.12 eV, or 15% of r²SCAN+rVV10's value. RPBE, without dispersion, has the same sign as r²SCAN+rVV10.", "zero_point_term_to_add_eV": {"r²SCAN+rVV10": 0.16}}, {"quantity": "reaction energy to the lowest product found", "definition": "The energy of the same bond's splitting, to the lowest product found, which a later test on this surface had reached, and DFT relaxed again here. No path to that product was calculated. This case's series take this value. In it Ga89 is bonded to N95, N80, N83 and Br121; N91 is bonded to H103, H122, Ga76 and Ga74; Br121 is bonded to Ga89; H122 is bonded to N91. The lowest product also has Ga85–F99 and Ga87–F101 formed, and Ga85–N91, Ga87–F99 and Ga89–F101 parted, which its energy includes.", "eV": {"r²SCAN+rVV10": 0.3, "HSE06-D3(BJ)": 0.31, "rev-vdW-DF2": 0.48, "RPBE": 1.2, "r²SCAN+rVV10 on a finer k-mesh": 0.3}, "agreement": "The slab's 3 methods with dispersion agree on the sign, and span 0.18 eV, or 60% of r²SCAN+rVV10's value. RPBE, without dispersion, has the same sign as r²SCAN+rVV10."}], "rate_constants": {"about": "log₁₀ of rates in s⁻¹ over one saddle at one site, by harmonic transition-state theory. Each takes its method's energies, and r²SCAN+rVV10's quantum vibrations of the atoms that the zero-point terms cover, with those under 50 cm⁻¹ raised to that. The spread is that of the methods with dispersion. It isn't the whole error, since tunnelling, other paths, anharmonic motion and the other atoms' entropy are left out. None is given where a barrier is too low for the theory, or from a molecule that the method binds by under 3kT. They haven't been checked against measurements, and aren't rates of growth or etching.", "tables": [{"of": "From the gas over the saddle. It's for a free site and an ideal gas at 1 Torr, and holds while adsorbed molecules mostly desorb again. None is given where they would mostly fill the site.", "rates": [{"celsius": 25, "log10_per_second": {"r²SCAN+rVV10": -20.5, "HSE06-D3(BJ)": -22.5, "rev-vdW-DF2": -21.8, "RPBE": -33.5}, "spread_in_decades": 2.0}, {"celsius": 250, "log10_per_second": {"r²SCAN+rVV10": -10.7, "HSE06-D3(BJ)": -11.8, "rev-vdW-DF2": -11.4, "RPBE": -18.1}, "spread_in_decades": 1.1}, {"celsius": 600, "log10_per_second": {"r²SCAN+rVV10": -5.4, "HSE06-D3(BJ)": -6.0, "rev-vdW-DF2": -5.8, "RPBE": -9.8}, "spread_in_decades": 0.6}]}, {"of": "From the path's start over the saddle. The molecule can desorb instead, so this doesn't rank gases by how readily they react.", "rates": [{"celsius": 25, "log10_per_second": {"r²SCAN+rVV10": -18.9, "HSE06-D3(BJ)": -21.1, "rev-vdW-DF2": -19.0, "RPBE": null}, "spread_in_decades": 2.2}, {"celsius": 250, "log10_per_second": {"r²SCAN+rVV10": -5.8, "HSE06-D3(BJ)": -7.1, "rev-vdW-DF2": -5.8, "RPBE": null}, "spread_in_decades": 1.3}, {"celsius": 600, "log10_per_second": {"r²SCAN+rVV10": 1.1, "HSE06-D3(BJ)": 0.4, "rev-vdW-DF2": 1.1, "RPBE": null}, "spread_in_decades": 0.7}]}, {"of": "Backwards from the path's end over the saddle.", "rates": [{"celsius": 25, "log10_per_second": {"r²SCAN+rVV10": 6.1, "HSE06-D3(BJ)": 4.7, "rev-vdW-DF2": 7.0, "RPBE": 7.1}, "spread_in_decades": 2.3}, {"celsius": 250, "log10_per_second": {"r²SCAN+rVV10": 9.1, "HSE06-D3(BJ)": 8.3, "rev-vdW-DF2": 9.6, "RPBE": 9.6}, "spread_in_decades": 1.3}, {"celsius": 600, "log10_per_second": {"r²SCAN+rVV10": 10.7, "HSE06-D3(BJ)": 10.2, "rev-vdW-DF2": 11.0, "RPBE": 11.1}, "spread_in_decades": 0.8}]}]}, "states": {"about": "All of these are r²SCAN+rVV10's, unless a key names another method. An atom's number is its place in the cell, and a bonded neighbour is any atom within about 1.3 times the sum of the covalent radii, which at a saddle can be a mere contact. Energies count from the surface before the step, with any arriving gas far away. An imaginary wavenumber is from DFT's curvature along a direction that the optimiser's model gave, so its size is roughly a lower limit. Stiff vibrations are the harmonic ones above 1300 cm⁻¹, of the atoms around the reacting bonds alone. A slab's gap and edges are those of the whole thin slab at its k-points, surface states and underside included, so they aren't the material's own. Where a molecule has no bound empty level, its LUMO is a state of its box. The dipole is the whole cell's, and is positive where its positive end is on top. Bader's charges are from VASP's smooth valence density, in basins that critic2 found, and in tests lay up to 0.23 e from those of our DFT code (about 6% of Si's, and 10% of H's). ", "in_order": [{"state": "the surface before the step", "is": "a minimum", "stiff_vibrations_per_cm": [3360, 3363], "bonded_neighbours_Å": {"Ga85": "F97 1.78, N91 1.94, N79 1.94, N81 1.94", "N93": "H105 1.03, Ga87 1.94, Ga78 1.94, Ga76 1.94"}, "bader_charges_e": {"Ga85": 1.75, "N93": -1.53}, "gap_eV": {"r²SCAN+rVV10": 2.89, "HSE06-D3(BJ)": 3.85}, "band_edges_from_the_vacuum_eV": {"r²SCAN+rVV10": {"highest_filled": -8.09, "lowest_empty": -5.2}, "HSE06-D3(BJ)": {"highest_filled": -8.71, "lowest_empty": -4.86}}, "dipole_e_Å": -0.02}, {"state": "the arriving gas", "is": "a molecule of HBr", "lengths_Å": {"Br121–H122": 1.42}, "stiff_vibrations_per_cm": [2650], "bonded_neighbours_Å": {"Br121": "H122 1.42", "H122": "Br121 1.42"}, "bader_charges_e": {"Br121": -0.13, "H122": 0.13}, "homo_lumo_gap_eV": {"r²SCAN+rVV10": 6.77, "HSE06-D3(BJ)": 7.31}}, {"state": "the path's start", "is": "a minimum", "energy_eV": -0.5, "lengths_Å": {"N93–H122": 3.58, "Br121–H122": 1.43, "Ga85–Br121": 4.0}, "stiff_vibrations_per_cm": [2549, 3339, 3347], "bonded_neighbours_Å": {"Ga85": "F97 1.78, N91 1.94, N81 1.94, N79 1.94", "N93": "H105 1.03, Ga78 1.94, Ga87 1.94, Ga76 1.94", "Br121": "H122 1.43", "H122": "Br121 1.43"}, "bader_charges_e": {"Ga85": 1.75, "N93": -1.54, "Br121": -0.15, "H122": 0.2, "sum over the atoms from the gas": 0.05}, "gap_eV": {"r²SCAN+rVV10": 2.9, "HSE06-D3(BJ)": 3.86}, "dipole_e_Å": 0.04}, {"state": "the saddle", "is": "a saddle", "energy_eV": 1.37, "lengths_Å": {"N93–H122": 1.21, "Br121–H122": 1.76, "Ga85–Br121": 3.02}, "angles_deg": {"Br121–H122–N93": 175}, "imaginary_wavenumber_per_cm": 373, "stiff_vibrations_per_cm": [1615, 2832, 3338], "bonded_neighbours_Å": {"Ga85": "F97 1.80, N91 1.95, N81 1.97, N79 1.99", "N93": "H105 1.06, H122 1.21, Ga76 1.98, Ga78 2.01, Ga87 2.26", "Br121": "H122 1.76, Ga87 2.77", "H122": "N93 1.21, Br121 1.76"}, "bader_charges_e": {"Ga85": 1.75, "N93": -1.56, "Br121": -0.48, "H122": 0.4, "sum over the atoms from the gas": -0.07}, "gap_eV": {"r²SCAN+rVV10": 2.86, "HSE06-D3(BJ)": 3.75}, "dipole_e_Å": -0.1, "other_bonds_since_the_reactants": "Ga87–Br121 formed"}, {"state": "the path's end", "is": "a minimum", "energy_eV": 0.81, "lengths_Å": {"N93–H122": 1.02, "Br121–H122": 2.13, "Ga85–Br121": 3.35}, "stiff_vibrations_per_cm": [1643, 3019, 3266, 3348], "bonded_neighbours_Å": {"Ga85": "F97 1.79, N91 1.94, N81 1.95, N79 1.96", "N93": "H122 1.02, H105 1.05, Ga78 1.93, Ga76 1.94", "Br121": "Ga87 2.37", "H122": "N93 1.02"}, "bader_charges_e": {"Ga85": 1.75, "N93": -1.49, "Br121": -0.46, "H122": 0.44, "sum over the atoms from the gas": -0.02}, "gap_eV": {"r²SCAN+rVV10": 2.89, "HSE06-D3(BJ)": 3.85}, "dipole_e_Å": -0.07, "other_bonds_since_the_reactants": "Ga87–Br121 formed, and Ga87–N93 parted"}]}, "structures": {"about": "Positions in Å of the reacting groups and the atoms that hold them, with the vacuum along +z. The minima and saddles are r²SCAN+rVV10's. The slab is periodic in its plane, so two bonded atoms may be printed a cell apart.", "the path's start": "Ga76 -2.15 10.62 15.87; Ga78 0.64 12.14 15.87; N79 -3.40 6.26 15.82; N81 -0.61 7.77 15.82; Ga85 -2.30 7.56 16.75; Ga87 0.50 9.07 16.75; N91 -3.23 9.26 16.74; N93 -0.42 10.77 16.74; F97 -1.92 6.84 18.34; H105 -0.60 11.06 17.71; Br121 -1.82 9.99 19.89; H122 -2.46 11.25 19.64", "the saddle": "Ga76 -2.18 10.61 15.86; Ga78 0.69 12.14 15.83; N79 -3.39 6.28 15.82; N81 -0.58 7.79 15.92; Ga85 -2.29 7.55 16.88; Ga87 0.60 8.92 16.96; N91 -3.24 9.25 16.74; N93 -0.50 10.89 16.86; F97 -2.14 6.44 18.28; H105 -0.72 11.66 17.56; Br121 -1.07 9.10 19.16; H122 -0.73 10.22 17.83", "the path's end": "Ga76 -2.20 10.62 15.85; Ga78 0.67 12.20 15.83; N79 -3.39 6.28 15.82; N81 -0.54 7.76 15.94; Ga85 -2.27 7.55 16.81; Ga87 0.79 8.61 17.17; N91 -3.21 9.25 16.76; N93 -0.62 11.19 16.83; F97 -2.07 6.61 18.32; H105 -0.97 11.83 17.58; Br121 -0.44 9.14 19.13; H122 -0.28 10.46 17.47"}, "run_times": ["search for the step's paths with the learned potential PET-MAD and D3(BJ) (122 atoms): 2,395 s on 16 vCPUs (AMD EPYC).", "starts for a second search with the learned potential PET-MAD and D3(BJ) (122 atoms): 326 s on 8 vCPUs (AMD EPYC).", "searches for saddles and their ends with a learned potential, and not DFT (122 atoms): 71 s on one shared H100.", "single points on a second search's paths with the learned potential PET-MAD and D3(BJ) (122 atoms): 45 s on 4 vCPUs (Intel Xeon).", "r²SCAN+rVV10 relaxation in VASP, with the learned potential PET-MAD choosing the steps, 5 runs (120 to 122 atoms): 641 to 1,125 s each on 32 vCPUs (AMD EPYC, Intel Xeon).", "r²SCAN+rVV10 single point in VASP, after a rough start in RPBE, 14 runs (120 to 122 atoms): 304 to 648 s each on 32 vCPUs (AMD EPYC, Intel Xeon).", "r²SCAN+rVV10 relaxation of a molecule in VASP, with the learned potential PET-MAD choosing the steps (2 atoms): 61 s on 8 vCPUs (AMD EPYC).", "r²SCAN+rVV10 single point of a molecule in VASP, after a rough start in RPBE, 2 runs (2 atoms): 43 to 95 s each on 8 vCPUs (AMD EPYC, Intel Xeon).", "r²SCAN+rVV10 search for saddles and their ends in VASP, with the learned potential PET-MAD choosing the steps (122 atoms): 13,182 s on 32 vCPUs (Intel Xeon).", "r²SCAN+rVV10 relaxation in VASP, by BFGS steps (122 atoms): 1,170 s on 32 vCPUs (Intel Xeon).", "rev-vdW-DF2 single point in VASP, after a rough start in RPBE, 5 runs (120 to 122 atoms): 280 to 1,010 s each on 16 vCPUs (AMD EPYC).", "RPBE single point in VASP, after a rough start in RPBE, 5 runs (120 to 122 atoms): 236 to 544 s each on 16 vCPUs (AMD EPYC, Intel Xeon).", "HSE06-D3(BJ) single point in VASP, after a rough start in RPBE, 5 runs (120 to 122 atoms): 731 to 1,178 s each on 32 vCPUs (AMD EPYC, Intel Xeon).", "rev-vdW-DF2 single point of a molecule in VASP, after a rough start in RPBE (2 atoms): 32 s on 8 vCPUs (AMD EPYC).", "RPBE single point of a molecule in VASP, after a rough start in RPBE (2 atoms): 15 s on 8 vCPUs (AMD EPYC).", "HSE06-D3(BJ) single point of a molecule in VASP, after a rough start in RPBE (2 atoms): 23 s on 8 vCPUs (AMD EPYC).", "r²SCAN+rVV10 force constants by finite differences in VASP, 4 runs (120 to 122 atoms): 4,966 to 15,939 s each on 32 vCPUs (AMD EPYC).", "r²SCAN+rVV10 force constants by finite differences in VASP (2 atoms): 238 s on 8 vCPUs (AMD EPYC)."]}